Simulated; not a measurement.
{"material": "Hf0.75Zr0.25O2 with Mg on 6.25% of the cation sites and compensating vacancies on 3.12% of the O sites, stress-free", "wanted": "its permittivity, stiffness and piezoelectric constants", "series": ["Fluorite oxides with 2 Mg on cation sites and 2 anion vacancies, in a cell of 32 formula units, stress-free: the host changes", "Hf0.75Zr0.25O2 with 2 X on cation sites and 2 anion vacancies, in a cell of 32 formula units, stress-free: the element X changes", "Hf0.75Zr0.25O2 with n Mg on cation sites and n anion vacancies, in a cell of 32 formula units, stress-free: the number n changes"], "method": "Plane-wave PAW DFT in our DFT code, at 0 K, in a neutral periodic cell of 32 formula units, Hf23Zr7Mg2O62, with a smooth cutoff centred at 570 eV (510 in HSE06). Structures were searched with the learned potential PET-MAD, and relaxed on the forces of r²SCAN+rVV10. The cations are in one fixed quasi-random arrangement. Vacancies and guest anions are on the lowest sites that a search of each stress-free phase found. The search for the tetragonal phase leans against forms in which Hf and Zr lose their eighth bond, so such a form can lie lower. The cell's edges are relaxed and its angles held, but for the monoclinic one. Values in r²SCAN, PBEsol, LDA and HSE06 are each relaxed again in that functional, on its own lattice. Gaps are between the last filled and the first empty level on four k-points that include Γ, after a search for lower electronic states. Optical permittivities and Born charges are by perturbation theory, on k-points that our DFT code refines. The ions' harmonic response, the stiffness and the Berry phases are by finite differences on the k-point (¼, ¼, ¼), and in HSE06 on those four points.", "definitions": "Permittivities are relative and at fixed strain, stiffnesses are at fixed field, and piezoelectric constants are the proper ones. All are those of one domain, with no part from moving walls, hopping defects or a change of phase. Axes 1, 2 and 3 are x, y and z, which lie along or near each cell's a, b and c. In the polar phase a is the long axis, and c points along the polarisation as counted from the fluorite structure. The tetragonal phase has a cell like the fluorite's, and its fourfold axis is that of its largest shift, which is usually a. d33f is along c, with the plane across it clamped. A mean is a third of the trace. The effective polar frequency is that at which one vibration with all the Born charges' strength would give the ions' part of the permittivity. The shifts are means along axis 3, for a field or a strain along it, and linearity is tested only there. Coordinations are Hoppe's effective ones.", "known_errors": ["Mean errors of r²SCAN+rVV10 against measurements at room temperature, with marks that were set beforehand: monoclinic and polar fluorites' static permittivity, 17% on 4 values (mark 25%); bulk yttria-stabilised zirconia's static permittivity, 21% on 4 values (mark 20%) and 44% on 1 change with doping, which misses; doped tetragonal and cubic films' static permittivity, 41% on 6 values (mark 25%), which misses; yttria-stabilised zirconia's optical permittivity, 9% on 1 value (mark 10%).", "For HfO2 and its alloys alone, the sizes were off by these amounts: static permittivity −31 to +145% (8 values).", "For ZrO2 and its alloys alone, the sizes were off by these amounts: static permittivity −11 to +27% (6 values); optical permittivity +9% (1 value).", "Laboratories differ by up to about half on these permittivities. Stiffnesses, piezoelectric constants, strained films and uncompensated vacancies weren't checked against measurements.", "Against denser k-meshes, in one or two doped cells, the semilocal permittivities, stiffnesses and e33 moved by 0.2% at most, and the shears' e by under 2%, but the one k-point splits tetragonal HfO2's two equal principal values by up to 6%.", "In 16 polar cells VASP, along our DFT code's patterns of shifts, differed on average by 2.9% in the ions' part of ε33, 3.7% in e33 and 0.6% in C33.", "In 3 doped hafnias, the standard deviation between two or three quasi-random arrangements was 0 to 2% in the monoclinic phase's mean static permittivity, 1 to 5% in the polar one's, 18 to 39% in the tetragonal one's and 7 to 43% in e33.", "In 5 doped zirconias, the standard deviation between two or three quasi-random arrangements was 0 to 1% in the monoclinic phase's mean static permittivity, 1 to 10% in the polar one's, 2 to 7% in the tetragonal one's and 3 to 32% in e33."], "doubts": ["Some of these results are doubtful; see the notes after them."], "phases": {"polar orthorhombic (Pca2₁)": {"mean_static_permittivity": {"r²SCAN+rVV10": 21.6, "r²SCAN": 22.1, "PBEsol": 22.8, "LDA": 21.9, "HSE06": 21.3}, "static_permittivity_11_22_33": {"r²SCAN+rVV10": [18.9, 22.4, 23.5], "r²SCAN": [19.3, 23.1, 23.9], "PBEsol": [20.0, 24.0, 24.5], "LDA": [19.2, 22.9, 23.6], "HSE06": [18.6, 22.1, 23.1]}, "mean_optical_permittivity": {"r²SCAN+rVV10": 4.67, "r²SCAN": 4.64, "PBEsol": 5.06, "LDA": 5.08, "HSE06": 4.35}, "e33_C_per_m2": {"r²SCAN+rVV10": -0.85, "r²SCAN": -0.75, "PBEsol": -0.82, "LDA": -0.93, "HSE06": -0.75}, "e31_C_per_m2": {"r²SCAN+rVV10": -0.77, "r²SCAN": -1.04, "PBEsol": -0.78, "LDA": -0.41, "HSE06": -1.08}, "e32_C_per_m2": {"r²SCAN+rVV10": -1.1, "r²SCAN": -1.09, "PBEsol": -1.06, "LDA": -1.02, "HSE06": -1.06}, "e15_C_per_m2": {"r²SCAN+rVV10": -0.01, "r²SCAN": -0.07, "PBEsol": -0.01, "LDA": 0.07, "HSE06": -0.08}, "e24_C_per_m2": {"r²SCAN+rVV10": 0.66, "r²SCAN": 0.63, "PBEsol": 0.68, "LDA": 0.75, "HSE06": 0.55}, "d33_pm_per_V": {"r²SCAN+rVV10": -1.2, "r²SCAN": -0.8, "PBEsol": -1.1, "LDA": -1.7, "HSE06": -0.8}, "d31_pm_per_V": {"r²SCAN+rVV10": -0.9, "r²SCAN": -2.0, "PBEsol": -1.0, "LDA": 0.5, "HSE06": -2.2}, "d32_pm_per_V": {"r²SCAN+rVV10": -2.1, "r²SCAN": -1.9, "PBEsol": -2.1, "LDA": -2.2, "HSE06": -1.7}, "d15_pm_per_V": {"r²SCAN+rVV10": 0.0, "r²SCAN": -0.8, "PBEsol": -0.1, "LDA": 1.0, "HSE06": -1.0}, "d24_pm_per_V": {"r²SCAN+rVV10": 8.3, "r²SCAN": 7.9, "PBEsol": 9.2, "LDA": 9.9, "HSE06": 6.8}, "d33f_pm_per_V": {"r²SCAN+rVV10": -2.11, "r²SCAN": -1.89, "PBEsol": -2.13, "LDA": -2.31, "HSE06": -1.86}, "C11_C22_C33_GPa": {"r²SCAN+rVV10": [366, 390, 399], "r²SCAN": [352, 386, 398], "PBEsol": [350, 371, 381], "LDA": [376, 391, 398], "HSE06": [348, 392, 403]}, "C23_C13_C12_GPa": {"r²SCAN+rVV10": [132, 112, 146], "r²SCAN": [130, 105, 137], "PBEsol": [128, 111, 141], "LDA": [138, 125, 157], "HSE06": [129, 102, 134]}, "C44_C55_C66_GPa": {"r²SCAN+rVV10": [80, 82, 109], "r²SCAN": [79, 78, 106], "PBEsol": [74, 77, 103], "LDA": [77, 84, 110], "HSE06": [81, 77, 106]}, "Hill_bulk_and_shear_moduli_GPa": {"r²SCAN+rVV10": [215, 103], "r²SCAN": [208, 101], "PBEsol": [206, 97], "LDA": [222, 101], "HSE06": [207, 102]}, "gap_eV": {"r²SCAN+rVV10": 4.19, "r²SCAN": 4.24, "PBEsol": 3.74, "LDA": 3.73, "HSE06": 5.38}, "lattice_constants_A": {"r²SCAN+rVV10": [5.212, 5.033, 5.068], "r²SCAN": [5.228, 5.044, 5.082], "PBEsol": [5.209, 5.03, 5.064], "LDA": [5.161, 4.991, 5.022], "HSE06": [5.223, 5.044, 5.08]}, "what_explains_them_in_r²SCAN+rVV10": {"volume_per_cation_site_A3": 33.23, "density_g_per_cm3": 9.032, "by_element": {"Mg": {"coordination": 5.2, "bond_A": 2.078, "bader_charge_e": 1.77, "mean_born_charge_e": 2.27, "shift_against_O_pm_per_MV_per_cm": 0.81, "shift_against_O_pm_per_percent_of_strain": -1.01}, "Hf": {"coordination": 6.7, "bond_A": 2.129, "bader_charge_e": 2.73, "mean_born_charge_e": 5.16, "shift_against_O_pm_per_MV_per_cm": 0.79, "shift_against_O_pm_per_percent_of_strain": -0.7}, "Zr": {"coordination": 6.4, "bond_A": 2.127, "bader_charge_e": 2.68, "mean_born_charge_e": 5.24, "shift_against_O_pm_per_MV_per_cm": 0.79, "shift_against_O_pm_per_percent_of_strain": -0.69}, "O": {"coordination": 3.4, "bond_A": 2.125, "bader_charge_e": -1.37, "mean_born_charge_e": -2.58}}, "largest_shear_stress_that_the_held_shape_leaves_GPa": 1.2, "anions'_mean_polar_shift_A": 0.249, "vacancies'_and_guest_anions'_sites": [{"what": "anion vacancy", "bonded_sites": ["Hf", "Mg", "Zr"], "nearest_dopant_A": 2.2, "nearest_vacancy_A": 3.0}, {"what": "anion vacancy", "bonded_sites": ["Hf", "Mg", "Zr"], "nearest_dopant_A": 2.0, "nearest_vacancy_A": 3.0}], "effective_polar_frequency_per_cm": 305, "ions'_part_of_the_permittivity_33": {"linear": 18.9, "between fields of ±1 MV/cm": 18.9}, "with_the_ions_clamped": {"e33_C_per_m2": 0.53, "C33_GPa": 444}, "ions'_part_of_e33_C_per_m2": {"linear": -1.38, "between strains of ±0.5%": -1.39}}}, "tetragonal (P4₂/nmc)": {"mean_static_permittivity": {"r²SCAN+rVV10": 29.0, "r²SCAN": 30.2, "PBEsol": 31.3, "LDA": 28.8, "HSE06": 29.3}, "static_permittivity's_principal_values": {"r²SCAN+rVV10": [19.7, 30.1, 37.2], "r²SCAN": [19.9, 31.5, 39.2], "PBEsol": [21.0, 31.7, 41.2], "LDA": [20.8, 29.6, 35.9], "HSE06": [19.5, 29.8, 38.6]}, "mean_optical_permittivity": {"r²SCAN+rVV10": 4.68, "r²SCAN": 4.65, "PBEsol": 5.08, "LDA": 5.1, "HSE06": 4.37}, "Hill_bulk_and_shear_moduli_GPa": {"r²SCAN+rVV10": [182, 78]}, "gap_eV": {"r²SCAN+rVV10": 4.69, "r²SCAN": 4.7, "PBEsol": 4.16, "LDA": 4.17, "HSE06": 5.89}, "lattice_constants_A": {"r²SCAN+rVV10": [5.141, 5.068, 5.067], "r²SCAN": [5.161, 5.08, 5.081], "PBEsol": [5.135, 5.066, 5.066], "LDA": [5.081, 5.023, 5.02], "HSE06": [5.153, 5.077, 5.078]}, "share_of_Hf_and_Zr_with_eight_bonds_of_those_that_vacancies_allow": {"r²SCAN+rVV10": 0.53, "r²SCAN": 0.49, "PBEsol": 0.53, "LDA": 0.53, "HSE06": 0.53}, "what_explains_them_in_r²SCAN+rVV10": {"volume_per_cation_site_A3": 33.0, "density_g_per_cm3": 9.096, "by_element": {"Mg": {"coordination": 5.0, "bond_A": 2.052, "bader_charge_e": 1.77, "mean_born_charge_e": 2.25, "shift_against_O_pm_per_MV_per_cm": 1.36}, "Hf": {"coordination": 6.6, "bond_A": 2.127, "bader_charge_e": 2.73, "mean_born_charge_e": 5.16, "shift_against_O_pm_per_MV_per_cm": 1.17}, "Zr": {"coordination": 7.0, "bond_A": 2.166, "bader_charge_e": 2.7, "mean_born_charge_e": 5.3, "shift_against_O_pm_per_MV_per_cm": 1.26}, "O": {"coordination": 3.4, "bond_A": 2.132, "bader_charge_e": -1.37, "mean_born_charge_e": -2.59}}, "largest_shear_stress_that_the_held_shape_leaves_GPa": 0.8, "anions'_mean_tetragonal_shift_along_a_b_c_A": [0.25, 0.01, 0.03], "vacancies'_and_guest_anions'_sites": [{"what": "anion vacancy", "bonded_sites": ["Hf", "Hf", "Hf", "Mg"], "nearest_dopant_A": 2.1, "nearest_vacancy_A": 5.7}, {"what": "anion vacancy", "bonded_sites": ["Hf", "Hf", "Mg", "Zr"], "nearest_dopant_A": 2.1, "nearest_vacancy_A": 5.7}], "effective_polar_frequency_per_cm": 254, "ions'_part_of_the_permittivity_33": {"linear": 28.9, "between fields of ±1 MV/cm": 29.2}}}, "monoclinic (P2₁/c)": {"mean_static_permittivity": {"r²SCAN+rVV10": 17.0, "r²SCAN": 17.4, "PBEsol": 17.9, "LDA": 17.1, "HSE06": 16.8}, "static_permittivity's_principal_values": {"r²SCAN+rVV10": [14.7, 17.7, 18.7], "r²SCAN": [15.1, 18.1, 19.1], "PBEsol": [15.5, 18.6, 19.7], "LDA": [14.7, 17.7, 18.8], "HSE06": [14.8, 17.4, 18.3]}, "mean_optical_permittivity": {"r²SCAN+rVV10": 4.51, "r²SCAN": 4.48, "PBEsol": 4.88, "LDA": 4.9, "HSE06": 4.2}, "Hill_bulk_and_shear_moduli_GPa": {"r²SCAN+rVV10": [207, 96]}, "gap_eV": {"r²SCAN+rVV10": 4.11, "r²SCAN": 4.16, "PBEsol": 3.65, "LDA": 3.61, "HSE06": 5.29}, "lattice_constants_A": {"r²SCAN+rVV10": [5.283, 5.114, 5.152], "r²SCAN": [5.3, 5.13, 5.161], "PBEsol": [5.279, 5.113, 5.154], "LDA": [5.23, 5.069, 5.115], "HSE06": [5.297, 5.135, 5.155]}, "what_explains_them_in_r²SCAN+rVV10": {"angles_deg": [90.0, 90.0, 99.3], "volume_per_cation_site_A3": 34.35, "density_g_per_cm3": 8.739, "by_element": {"Mg": {"coordination": 5.7, "bond_A": 2.105, "bader_charge_e": 1.77, "mean_born_charge_e": 2.24, "shift_against_O_pm_per_MV_per_cm": 0.58}, "Hf": {"coordination": 6.6, "bond_A": 2.12, "bader_charge_e": 2.72, "mean_born_charge_e": 5.08, "shift_against_O_pm_per_MV_per_cm": 0.5}, "Zr": {"coordination": 6.5, "bond_A": 2.131, "bader_charge_e": 2.68, "mean_born_charge_e": 5.15, "shift_against_O_pm_per_MV_per_cm": 0.53}, "O": {"coordination": 3.4, "bond_A": 2.123, "bader_charge_e": -1.37, "mean_born_charge_e": -2.54}}, "largest_shear_stress_that_the_held_shape_leaves_GPa": 0.3, "vacancies'_and_guest_anions'_sites": [{"what": "anion vacancy", "bonded_sites": ["Hf", "Mg", "Zr"], "nearest_dopant_A": 2.0, "nearest_vacancy_A": 6.2}, {"what": "anion vacancy", "bonded_sites": ["Hf", "Hf", "Mg"], "nearest_dopant_A": 2.0, "nearest_vacancy_A": 6.2}], "effective_polar_frequency_per_cm": 347, "ions'_part_of_the_permittivity_33": {"linear": 13.1, "between fields of ±1 MV/cm": 13.1}}}}, "changes": {"from": "Hf0.75Zr0.25O2, stress-free", "the polar phase's mean static permittivity": {"r²SCAN+rVV10": -0.3, "r²SCAN": -0.5, "PBEsol": -0.4, "LDA": 0.0, "HSE06": -0.4, "methods_agree_on_the_sign": "too close to tell"}, "the polar phase's e33, in C/m²": {"r²SCAN+rVV10": 0.61, "r²SCAN": 0.57, "PBEsol": 0.57, "LDA": 0.61, "HSE06": 0.57, "methods_agree_on_the_sign": "yes"}, "the polar phase's d33 with its plane clamped, in pm/V": {"r²SCAN+rVV10": 1.53, "r²SCAN": 1.39, "PBEsol": 1.48, "LDA": 1.58, "HSE06": 1.35, "methods_agree_on_the_sign": "yes"}, "the tetragonal phase's mean static permittivity": {"r²SCAN+rVV10": -39.9, "r²SCAN": -66.1, "PBEsol": -41.6, "LDA": -21.8, "HSE06": -41.8, "methods_agree_on_the_sign": "yes"}, "the monoclinic phase's mean static permittivity": {"r²SCAN+rVV10": -0.9, "r²SCAN": -0.8, "PBEsol": -0.9, "LDA": -0.9, "HSE06": -0.7, "methods_agree_on_the_sign": "yes"}}, "r²SCAN+rVV10_structure_of_the_polar_phase": {"cell_A": [[10.423, 0.0, 0.0], [0.0, 10.066, 0.0], [0.0, 0.0, 10.135]], "fractional_positions": {"Mg": "0.9790 0.9577 0.0107; 0.7610 0.5079 0.7332", "Hf": "0.9836 0.9908 0.5059; 0.0153 0.7582 0.2518; 0.9808 0.4985 0.5007; 0.0250 0.2786 0.7403; 0.7703 0.9903 0.2457; 0.7325 0.7562 0.9956; 0.7319 0.7569 0.4954; 0.7658 0.4934 0.2507; 0.7359 0.2631 0.5100; 0.4799 0.9916 0.0030; 0.5156 0.7547 0.7492; 0.5159 0.7593 0.2494; 0.4934 0.4897 0.0009; 0.4855 0.4894 0.4994; 0.5242 0.2637 0.7530; 0.5208 0.2569 0.2525; 0.2593 0.9892 0.7573; 0.2623 0.9881 0.2537; 0.2308 0.7591 0.0020; 0.2326 0.7597 0.5026; 0.2671 0.4911 0.2443; 0.2518 0.2604 0.9861; 0.2374 0.2577 0.4967", "Zr": "0.0102 0.7576 0.7549; 0.9807 0.4882 0.9951; 0.0074 0.2628 0.2644; 0.7490 0.9827 0.7449; 0.7428 0.2550 0.0038; 0.4809 0.9920 0.5004; 0.2712 0.4996 0.7484", "O": "0.8622 0.8771 0.8734; 0.8783 0.8551 0.6242; 0.8672 0.8590 0.3766; 0.8756 0.8385 0.1291; 0.9314 0.5861 0.8231; 0.8167 0.5935 0.5556; 0.9341 0.5885 0.3170; 0.8122 0.5845 0.0652; 0.8962 0.3150 0.8866; 0.8839 0.3634 0.6271; 0.8655 0.3567 0.3801; 0.8850 0.3604 0.1326; 0.8303 0.1010 0.5963; 0.9317 0.0920 0.3336; 0.8498 0.0970 0.0813; 0.6041 0.8976 0.8736; 0.6279 0.8908 0.6207; 0.6152 0.8955 0.3718; 0.6329 0.8968 0.1214; 0.6844 0.6719 0.8149; 0.5634 0.6608 0.5654; 0.6826 0.6621 0.3157; 0.5658 0.6620 0.0695; 0.6233 0.3889 0.8811; 0.6308 0.3950 0.6260; 0.6189 0.3934 0.3773; 0.6359 0.3923 0.1292; 0.6879 0.1530 0.8291; 0.5752 0.1523 0.5818; 0.6850 0.1568 0.3283; 0.5730 0.1530 0.0782; 0.3621 0.8573 0.8770; 0.3779 0.8575 0.6280; 0.3660 0.8532 0.3760; 0.3811 0.8559 0.1261; 0.4379 0.5893 0.8216; 0.3188 0.5911 0.5672; 0.4334 0.5864 0.3138; 0.3151 0.5840 0.0655; 0.3753 0.3595 0.8709; 0.3853 0.3527 0.6229; 0.3666 0.3553 0.3710; 0.3904 0.3531 0.1212; 0.4186 0.1035 0.8331; 0.3158 0.0929 0.5773; 0.4286 0.0924 0.3237; 0.3042 0.0904 0.0748; 0.1115 0.8899 0.8800; 0.1293 0.8980 0.6290; 0.1163 0.8933 0.3800; 0.1309 0.8917 0.1308; 0.1853 0.6641 0.8191; 0.0674 0.6626 0.5726; 0.1852 0.6577 0.3219; 0.0707 0.6489 0.0766; 0.1313 0.4018 0.8695; 0.1361 0.3985 0.6202; 0.1161 0.3972 0.3724; 0.1332 0.3540 0.1177; 0.1525 0.1483 0.8396; 0.0714 0.1612 0.5742; 0.1773 0.1565 0.3206"}}, "notes_on_the_results": {"doubts": ["In every method the tetragonal cell has distorted with the cell's own period, and only 49 to 53% of the Hf and Zr that could have eight bonds keep them. That can halve its permittivity."]}, "run_times": ["one phase's search with PET-MAD, and its r²SCAN+rVV10 relaxations in our DFT code, 6 runs (94 atoms): 890 to 4,771 s each on 8 vCPUs (AMD EPYC, Intel Xeon).", "r²SCAN+rVV10 relaxations and responses to fields and strains, for 3 phases, in our DFT code (94 atoms): 3,458 s on 16 vCPUs (AMD EPYC).", "the phases relaxed again in r²SCAN, in our DFT code, with steps from PET-MAD (94 atoms): 366 s on 8 vCPUs (Intel Xeon).", "r²SCAN relaxations and responses to fields and strains, for 3 phases, in our DFT code (94 atoms): 2,342 s on 16 vCPUs (Intel Xeon).", "the phases relaxed again in PBEsol, in our DFT code, with steps from PET-MAD (94 atoms): 179 s on 8 vCPUs (Intel Xeon).", "PBEsol relaxations and responses to fields and strains, for 3 phases, in our DFT code (94 atoms): 1,589 s on 16 vCPUs (Intel Xeon).", "the phases relaxed again in LDA, in our DFT code, with steps from PET-MAD (94 atoms): 222 s on 8 vCPUs (Intel Xeon).", "LDA relaxations and responses to fields and strains, for 3 phases, in our DFT code (94 atoms): 2,180 s on 16 vCPUs (Intel Xeon).", "HSE06 relaxations and responses to fields and strains, for 3 phases, in our DFT code (94 atoms): 486 s on one H100."]}